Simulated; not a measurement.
{"formula": "Y4RuPd3", "space_group": "P4/mmm", "property": "Bader charges", "method": {"name": "r²SCAN, with Bader's analysis of the density", "program": "our DFT code", "known_error": "In our tests on over 100 crystals, our DFT code's and VASP's mean charges of an element differed by 0.01 e in the median, and by about 0.3 e at most, in perchlorates, where our DFT code's match a calculation with all the electrons."}, "notes": ["Sites are numbered by element in the order of the structure's list, and are given only where an element's atoms differ by 0.05 e or more.", "A Bader charge is not an oxidation state: in a salt it's usually smaller, and in an alloy it also counts how the atoms share the space.", "Our own script averages the atoms' charges, and gives any maximum of the density on a bond between two like atoms of a non-metal or metalloid to those atoms.", "Electrons between the atoms, as in an electride, count as an atom's unless the density has a maximum there."], "structure": {"cell": {"a": 3.449, "c": 14.05}, "sites": [["Y", "2g", 0, 0, 0.1178], ["Y", "2g", 0, 0, 0.3735], ["Ru", "1c", 0.5, 0.5, 0], ["Pd", "1d", 0.5, 0.5, 0.5], ["Pd", "2h", 0.5, 0.5, 0.2488]], "relaxed_in": "r²SCAN", "starting_structure": "a calculated one from the Alexandria database"}, "values": {"mean_charges_e": {"Y": 1.61, "Ru": -1.76, "Pd": -1.56}, "charges_of_unlike_sites_e": {"Y1": 1.57, "Y2": 1.65, "Pd1": -1.61, "Pd2": -1.53}, "mean_basin_volumes_Å3": {"Y": 15.2, "Ru": 26.4, "Pd": 26.6}}, "ground_state": {"method": "r²SCAN", "program": "our DFT code", "energy_above_hull_meV_per_atom": 15, "magnetic_order": "none"}, "run_times": {"this_property": ["Our DFT code, r²SCAN single point with Bader charges (8 atoms, 512 k-points): 22 s on 4 vCPUs (AMD EPYC)."]}}